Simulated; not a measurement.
{"formula": "BiCuOSe", "space_group": "P4/nmm", "property": "sound speeds, the Debye temperature, and rough estimates of the thermal conductivity", "method": {"name": "Christoffel's equation for sound, starting from the crystal as relaxed in PBEsol", "program": "dft", "run_in": "PBEsol", "by_quantity": ["Debye temperature, longitudinal speed of sound, transverse speed of sound: PBEsol, from the elastic constants"], "in_general": "The elastic constants, from strained cells in the ground state's own method, give the speeds and the Debye temperature. Cahill's model gives the conductivity of a glass, and Slack's formula a rough one for the crystal, with no scattering calculated and the anharmonicity guessed from Poisson's ratio. In our test on 51 measured crystals, with r²SCAN's elastic constants, Slack's was typically off by a factor of 2.6, either way. The ground state's own program gives the stresses. Our own scripts fit the elastic constants to them, and apply the published formulas."}, "values": {"longitudinal_sound_speed_of_a_polycrystal_in_km/s": 3.88, "shear_sound_speed_of_a_polycrystal_in_km/s": 2.0, "Debye_mean_of_the_sound_speeds_in_km/s": 2.22, "highest_sound_speed_in_any_direction_in_km/s": 4.18, "lowest_sound_speed_in_any_direction_in_km/s": 1.82, "acoustic_impedance_of_a_polycrystal_in_MRayl": 35.1, "Debye_temperature_from_the_elastic_constants_in_K": 258, "least_lattice_thermal_conductivity_at_300_K_by_Cahill's_model_in_W/(m_K)": 0.63, "lattice_thermal_conductivity_at_300_K_by_Slack's_formula_in_W/(m_K)": 2.9}, "structure": {"origin_choice": 2, "cell": {"a": 3.895, "c": 8.897}, "sites": [["Bi", "2c", 0.25, 0.25, 0.3581], ["Cu", "2a", 0.75, 0.25, 0], ["O", "2b", 0.75, 0.25, 0.5], ["Se", "2c", 0.25, 0.25, 0.8272]], "relaxed_in": "PBEsol", "starting_structure": "a calculated one from the Materials Project"}, "notes_on_the_results": {"notes": ["Sound, from the elastic constants by the DFT code's PBEsol: in a polycrystal 3.88 km/s lengthwise and 2.00 in shear, from a bulk modulus of 88.1 GPa, a shear modulus of 36.1 GPa and a density of 9.04 g/cm³. Its acoustic impedance is 35.1 MRayl.", "The three waves' speeds in km/s are 4.15, 2.24 and 1.94 along a; 3.35, 1.94 and 1.94 along c. Over all directions they range from 1.82 to 4.18.", "Debye temperature: 258 K, from a mean speed of 2.22 km/s, which is over the single crystal's directions and weights the slowest waves most.", "Cahill's model gives 0.63 W/(m K) at 300 K for the conductivity that its lattice would have as a glass, which is roughly the least that it could have.", "Slack's formula gives 2.9 W/(m K) at 300 K, for 8 atoms in the primitive cell and a Grüneisen parameter of 1.90, which is only guessed from Poisson's ratio, 0.32. No scattering of phonons was calculated."]}, "run_times": {"this_calculation": ["PBEsol relaxation in a fixed cell for the elastic constants, 4 runs (8 atoms, 2,312 k-points): from 30 s (4 steps) to 2.3 min (5 steps) on 16 vCPUs, summing to 5.2 min."]}}